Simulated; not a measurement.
{"formula": "Ba4Zr3O10", "space_group": "I4/mmm", "property": "point defect", "of": {"defect": "K on Ba's site", "site": ["Ba", "4e", 0, 0, 0.2963]}, "method": {"name": "r²SCAN supercell at one k-point, searched from several starting structures in PBEsol, relaxed in VASP, given its energies by single points in our DFT code, corrected for its size, and set against HSE06's band edges", "program": "VASP 6.6.1 for the supercells' structures, with our DFT code for their energies, our DFT code for the band edges and the permittivity, and pydefect 0.10.1 for the correction", "known_error": "Twenty-four acceptors' levels were 0.26 eV from measured ones on average, and mostly too deep, and localised holes were up to 0.8 eV too deep; formation energies were 0.5 eV off for Schottky and Frenkel pairs, nearly all in halides, and a like calculation of neutral oxygen vacancies was 0.8 eV off. All those tests but the oxygen vacancies' had VASP's energies for the supercells, and not our DFT code's. The cells weren't relaxed again in our DFT code, which would usually change the energies only slightly. A capture's relaxation and emission peak are more sensitive to that."}, "notes": ["Charges from +1 to −1 were calculated, in a supercell of 85 atoms whose images lie 9.4 Å apart. There, at one mean-value k-point, away from Γ, VASP relaxed eleven defect structures with PBEsol, and then, with r²SCAN, the best at each charge that the defect held. A relaxation stops, often at its first step in the second functional, once it is predicted to gain under 4 meV more in the first or 8 meV in the second, and that gain is counted. One that runs out of steps may have up to 50 meV left. The size correction (after Kumagai and Oba) uses a static permittivity of 28 to 47 by axis. Of two sites it is on the one that is lowest at a charge of −1, by 0.25 eV in PBEsol. Its other charges were started only there, and on another site its levels may differ.", "The remaining notes are on the crystal's structure and ground state.", "The gap in r²SCAN is typically 20 to 30% too narrow, by our tests."], "caution": "Some of these results are doubtful; see the notes after them.", "structure": {"cell": {"a": 4.204, "c": 30.258}, "sites": [["Ba", "4e", 0, 0, 0.2963], ["Ba", "4e", 0, 0, 0.4311], ["Zr", "2a", 0, 0, 0], ["Zr", "4e", 0, 0, 0.1399], ["O", "4c", 0, 0.5, 0], ["O", "4e", 0, 0, 0.0695], ["O", "4e", 0, 0, 0.2089], ["O", "8g", 0, 0.5, 0.139]], "relaxed_in": "r²SCAN", "starting_structure": "a calculated one from the Alexandria database"}, "values": {"host_band_gap_eV": 4.69, "stable_charges": [1, 0, -1], "transition_levels": [{"charges": "+1/0", "above_valence_band_eV": null, "below_conduction_band_eV": null}, {"charges": "0/-1", "above_valence_band_eV": 0.76, "below_conduction_band_eV": 3.93, "kind": "hole localised at the defect"}], "formation_energy_with_fermi_level_at_valence_band_top_eV": {"+1": null, "0": 1.14, "-1": 1.9}, "formation_energy_with_fermi_level_in_mid_gap_eV": -0.44, "growth_for_these_energies": {"favours_the_defect": "most", "chemical_potentials_from_elements_at_0_K_eV": {"K": -1.45, "Ba": -4.62}, "in_equilibrium_with": ["O₂ gas at 1000 K and 1 bar", "solid BaZrO₃ from the Materials Project", "solid K₄ZrO₄ from the Materials Project"]}, "unpaired_electrons": {"+1": null, "0": 1, "-1": 0}, "capture_of_a_carrier": {"charge_before": 0, "captures": "electron", "zero_phonon_line_eV": 3.93, "relaxation_energy_eV": 1.14, "mean_phonon_energy_meV": 47, "huang_rhys_factor": 24.2, "classical_barrier_to_nonradiative_capture_eV": 1.69, "emission_peak_if_radiative_eV": 2.78, "emission_width_at_300_K_eV": 0.64}}, "ground_state": {"method": "r²SCAN", "program": "our DFT code", "energy_above_hull_meV_per_atom": 0, "magnetic_order": "none"}, "notes_on_the_results": {"notes": ["Aligned by the mean electrostatic potential, HSE06's valence-band top lies 0.72 eV below r²SCAN's, and its conduction-band bottom 0.28 eV above r²SCAN's, whose gap is 3.69 eV with the supercell's settings. Unless it is said below, a deep level stays put while those edges move, so its depth changes by that edge's shift.", "The formation energies and levels are from single points in our DFT code with r²SCAN, at the same k-point, on the structures that VASP relaxed: the perfect cell's and the defect's at charges of +1 and −1, and also as the trapped hole distorts it. The elements' energies are our DFT code's too, as the chemical potentials are. The structures, the spins, the orbitals that decide which states count and the relaxation that follows a capture are VASP's. So are r²SCAN's own gap and band edges above, and the energy by which the perfect crystal traps a carrier, which therefore compares only roughly with the energies here.", "The level (+1/0) isn't settled, since if the localised hole comes out too deep, it comes out too near the valence band. At the level (0/−1) the hole is localised on a single O (one with 4 Ba, 1 K and 1 Zr neighbours). Its energy is taken from the orbital that it empties, in the distorted cell with that orbital filled, since r²SCAN would spread it out, and moves with the valence-band top from r²SCAN to HSE06.", "At a charge of −1, it has 9 O at 2.68 to 3.12 Å, where Ba had 9 O at 2.64 to 2.98 Å. At a charge of +1, it has 9 O at 2.84 to 3.21 Å, where Ba had 9 O at 2.64 to 2.98 Å, and one O atom has moved 1.1 Å off its site, and two O have formed a bond of 1.52 Å. At a charge of 0 the defect has the localised hole. 79% of its orbital is on one O, with 6% on another O nearby. The first O's bond to Zr, of 2.05 Å, lengthens by 0.19 Å, its bond to K, of 2.68 Å, lengthens by 0.01 Å, and its 4 bonds to Ba, of 2.94 Å, lengthen by 0.08 Å.", "At a charge of 0 the defect can capture an electron from the conduction-band bottom, which frees 3.93 eV. The atoms then move, by 3.2 amu^½ Å in mass-weighted distance, and give 1.14 eV to phonons, so the emission peaks at 2.78 eV. Of that relaxation, 0.32 eV is the correction for the cell's size, mostly for the ions' polarisation beyond it. The motion and its forces are only those within the cell. By the forces that set off that motion, the phonons' mean energy is 47 meV, and so the Huang–Rhys factor is 24. That makes the band 0.55 eV wide at half its height in the cold, and 0.64 eV at 300 K. The two states' parabolas cross 1.7 eV up, which is the classical barrier to capture without light. Any error in HSE06's gap passes into these energies. Stiff modes rule the phonons' mean energy, so the Huang–Rhys factor is a lower bound. In our tests in GaN, this method's emission peaks were 0.15 to 0.9 eV too low.", "By this method a hole also traps itself in the perfect crystal, by 0.51 eV, so no more than the rest of its depth binds it to the defect.", "O₂ is taken as no richer than at 1000 K and 1 bar, and all else is at 0 K. With the Fermi level less than 2.78 eV below the conduction-band bottom its energy is below zero, so it would form until it had pushed the Fermi level back.", "The charge 0 is stable by only 0.11 eV, which is within this method's error, so it may not be stable at all. This K has no valence electron left to give once the defect's charge is −1, so at +1 the further holes are on the host's atoms. Only the nearest neighbours are listed, so longer bonds may be left out. HSE06 often makes so wide a gap too narrow, by a few tenths of an eV or, in the widest, by over 2 eV, so levels may lie further from one edge or both than is given, and one just inside the true gap may be missed. The edges' error also passes into the formation energies of charged states, and of those with a shallow or localised carrier.", "With two or more holes, this defect may have a lower structure than the search found, since two O atoms can then bond, and not every pair was tried. So the values that this is likeliest to change aren't given, and the others are for the structures that were found."]}, "run_times": {"this_property": ["Our DFT code, r²SCAN single point, 5 runs: from 16 s (17 atoms, 49 k-points) to 27 s (85 atoms, 1 k-point, charged cell) on 4 vCPUs (Intel Xeon), summing to 2.0 min.", "Our DFT code, HSE06 single point with band energies (17 atoms, 25 k-points, bands at 3 k-points): 31 s on 16 vCPUs (AMD EPYC).", "Our DFT code, r²SCAN single point with band energies (17 atoms, 81 k-points, bands at 4 k-points): 5 s on 16 vCPUs (AMD EPYC).", "Our DFT code, r²SCAN single point with band energies (17 atoms, 81 k-points, bands at 15 k-points): 33 s on 4 vCPUs (Intel Xeon).", "Our DFT code, r²SCAN DFPT Γ-point phonons, permittivity and Born charges with their ground state (17 atoms, 49 k-points, further k-points of its own for the field's response): 30 s on 16 vCPUs (AMD EPYC).", "pydefect, finite-size charge corrections, 19 runs: 2 to 6 s each on 4 vCPUs (AMD EPYC), summing to 60 s.", "Its runs, timed or not, include those on the perfect crystal, and any on an element, but not those behind its hull of competing phases."]}}